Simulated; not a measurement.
{"formula": "ScTaCo2Sb2", "space_group": "Pmn2_1", "property": "Seebeck coefficient against doping and temperature", "of": {"carriers": "holes"}, "method": {"name": "Boltzmann equation at a constant relaxation time, on HSE06's bands with spin–orbit coupling, as our own script fitted them to its levels and r²SCAN's", "program": "The DFT code and BoltzTraP2 26.3.1", "known_error": "In our tests on 16 doped crystals with gaps under 1 eV in r²SCAN, it missed 66 measured coefficients by 20 μV/K in the median, and nine in ten by under 70. Our checks add no k-points between the lines that a note describes, so a value can occasionally be off by several times what they show, above all where many bands cross near an edge, as in a supercell."}, "notes": ["In an intermetallic compound of a transition metal, HSE06 can make the gap far too wide.", "Each mass is that of one parabolic band with as many holes and the same conductivity or Seebeck coefficient. Those are of the holes alone, and count the undoped crystal's own among them.", "While one sign of carrier conducts, the coefficient depends on how the relaxation time changes with energy, and not on its length. The second set of values has scattering in proportion to the density of states, which in doped crystals missed measurements by more, nearly always falling short, and sometimes had the wrong sign.", "Doping only moves the Fermi level in the static crystal's bands, which is crude at 10²¹ per cm³. Phonon drag and polarons are left out, and whether the crystal can be so doped or so heated isn't calculated.", "The remaining notes are on the crystal's structure and ground state.", "r²SCAN puts the magnetic metals Cr, Fe and Co too low in energy beside many of their compounds, so one that has been made can seem unstable, most of all where that element is among its competing phases."], "caution": "Some of these results are doubtful; see the notes after them.", "structure": {"cell": {"a": 4.22, "b": 8.455, "c": 5.975}, "sites": [["Sc", "2a", 0, 0.1231, 0], ["Ta", "2a", 0, 0.6246, 0.0157], ["Co", "2a", 0, 0.3862, 0.2725], ["Co", "2a", 0, 0.8601, 0.2434], ["Sb", "2a", 0, 0.1241, 0.4999], ["Sb", "2a", 0, 0.6277, 0.5176]], "relaxed_in": "r²SCAN", "starting_structure": "a calculated one from the Open Quantum Materials Database"}, "values": {"net_doping_per_cm3": [1e+18, 1e+19, 1e+20, 1e+21], "seebeck_coefficient_microvolt_per_K": {"300 K": [524, 327, 144, 70], "600 K": [626, 428, 239, 123], "900 K": [668, 510, 318, 164]}, "seebeck_coefficient_with_scattering_by_density_of_states_microvolt_per_K": {"300 K": [474, 280, 109, -9], "600 K": [559, 361, 169, 24], "900 K": [596, 418, 223, 60]}, "seebeck_coefficient_by_axis_microvolt_per_K": {"a": {"300 K": [527, 330, 145, 52], "600 K": [618, 420, 229, 110], "900 K": [674, 498, 306, 156]}, "b": {"300 K": [499, null, null, 159], "600 K": [813, 616, 430, 204], "900 K": [717, 649, 450, 234]}, "c": {"300 K": [519, 322, 139, 76], "600 K": [623, 426, 238, 119], "900 K": [646, 502, 310, 150]}}, "conductivity_over_relaxation_time_1e18_per_ohm_m_s": {"300 K": [0.033, 0.33, 3.0, 17], "600 K": [0.026, 0.26, 2.5, 18], "900 K": [0.022, 0.21, 2.0, 17]}, "conductivity_over_relaxation_time_by_axis_1e18_per_ohm_m_s": {"a": {"300 K": [0.065, 0.65, 6.1, 30], "600 K": [0.051, 0.5, 4.8, 31], "900 K": [0.04, 0.39, 3.7, 29]}, "b": {"300 K": [0.0014, null, null, 5.0], "600 K": [0.0023, 0.024, 0.26, 5.8], "900 K": [0.0046, 0.042, 0.44, 6.0]}, "c": {"300 K": [0.033, 0.33, 3.0, 18], "600 K": [0.026, 0.25, 2.4, 18], "900 K": [0.021, 0.2, 1.9, 16]}}, "undoped_seebeck_coefficient_microvolt_per_K": {"600 K": 47, "900 K": -47}, "undoped_seebeck_coefficient_with_scattering_by_density_of_states_microvolt_per_K": {"600 K": 413, "900 K": 200}, "undoped_seebeck_coefficient_by_axis_microvolt_per_K": {"a": {"600 K": 460, "900 K": 219}, "b": {"600 K": -925, "900 K": -492}, "c": {"600 K": -169, "900 K": -200}}, "undoped_conductivity_over_relaxation_time_1e18_per_ohm_m_s": {"600 K": 6.6e-05, "900 K": 0.0063}, "undoped_conductivity_over_relaxation_time_by_axis_1e18_per_ohm_m_s": {"a": {"600 K": 9.7e-05, "900 K": 0.0088}, "b": {"600 K": 2.4e-05, "900 K": 0.0028}, "c": {"600 K": 7.7e-05, "900 K": 0.0073}}, "undoped_carriers_of_each_sign_per_cm3": {"600 K": 1300000000000000.0, "900 K": 1.5e+17}, "fermi_level_below_the_valence_band_top_eV": {"300 K": [-0.09, -0.03, 0.04, 0.21], "600 K": [-0.25, -0.13, 0.0, 0.19], "900 K": [-0.44, -0.26, -0.08, 0.15]}, "conductivity_mass_in_electron_masses": {"300 K": [0.85, 0.85, 0.93, 1.6], "600 K": [1.1, 1.1, 1.1, 1.6], "900 K": [1.3, 1.3, 1.4, 1.7]}, "seebeck_mass_in_electron_masses": {"300 K": [1.3, 1.3, 1.2, 2.4], "600 K": [1.4, 1.4, 1.4, 2.3], "900 K": [1.8, 1.8, 1.8, 2.3]}, "highest_power_factor_over_relaxation_time_1e10_W_per_m_K2_s": {"300 K": 8.7, "600 K": 27, "900 K": 45}, "doping_at_that_power_factor_per_cm3": {"300 K": 1e+21, "600 K": 1e+21, "900 K": 1e+21}, "seebeck_coefficient_at_that_power_factor_microvolt_per_K": {"300 K": 70, "600 K": 123, "900 K": 164}, "with_a_coefficient_of_at_least_100_microvolt_per_K": {"highest_power_factor_over_relaxation_time_1e10_W_per_m_K2_s": {"300 K": 6.3}, "doping_at_that_power_factor_per_cm3": {"300 K": 8e+19}, "seebeck_coefficient_at_that_power_factor_microvolt_per_K": {"300 K": 161}}, "gap_of_these_bands_eV": 1.21}, "ground_state": {"method": "r²SCAN", "program": "dft", "energy_above_hull_meV_per_atom": 10, "magnetic_order": "none"}, "notes_on_the_results": {"notes": ["The bands are r²SCAN's, corrected by a fit to HSE06's own levels at 51 k-points. Near the edges the fit misses a point that is left out of it by about 11 meV, on average.", "The bands have a gap of 1.21 eV, against a gap of 0.95 eV in r²SCAN with spin–orbit coupling.", "Within 0.3 eV of their top, the valence bands have maxima at Γ (one valley) and at Γ (one valley, shared by 2 bands, 0.18 eV lower).", "The sums count the calculated bands' states within 1.2 eV of the band edges, with BoltzTraP2's limit on the Fermi function's argument (fd._FD_XMAX) set to 60. For the second set, our script finds the mean squared velocity at each energy in bins of 0.005 meV, on up to eight randomly shifted k-meshes.", "BoltzTraP2 interpolated the bands from 541 k-points that symmetry leaves distinct, and misses further points near the edges by about 1 meV. The crystal's lattice planes lie up to 8.5 Å apart, so each k-point near a band edge was put on a line of 16 across the zone, at right angles to those planes. As a check, the sums were repeated with lines of half as many, and with a Fourier series that is smoother from one line to the next, each time with other random shifts. That changes the given tables of Seebeck coefficients and conductivities by 2% or less, with a coefficient's size taken as at least 86 μV/K and at most 500. The values along an axis are null wherever it conducts under 2% as well as the best, since the fit's errors of a few meV can exceed the bands' own dispersion along it.", "The undoped crystal's own electrons and holes change the coefficient by 10 μV/K or more up to 10¹⁸ per cm³ at 900 K, and the second set's often at heavier doping and lower temperature too. Those values hang on the gap, and on giving electrons and holes the same relaxation time.", "The undoped values hang on the gap, and the coefficient above all on the assumption that electrons and holes have the same relaxation time. At 900 K the two sets disagree even in its sign, so the bands alone don't settle it. At 600 K they hold only for a perfect crystal, since a real one's defects can outnumber so few carriers. At 300 K so few carriers cross the gap that they aren't given.", "The values without an axis are for grains of all orientations side by side. It can conduct under 5% as well along b as it does at best, so the coefficient there is of little use, and a few carriers of the other sign can set it.", "The highest power factor is sought among the dopings of 10¹⁷ to 10²¹ per cm³ that give the coefficient the carriers' own sign, and leave the Fermi level within 0.5 eV of the gap. At 300, 600 and 900 K it is still rising at one of those limits. At 300 K its coefficient is under 100 μV/K in size, so the carriers' own conduction of heat would leave a poor thermoelectric.", "The remaining notes are on the crystal's structure and ground state.", "The crystal lies 10 meV per atom above another structure of this formula, one from our own calculations in space group I-42d.", "Without spin–orbit coupling, a narrow gap in r²SCAN of a compound of Sb, Te, Hg or Tl can be too wide as well as too narrow."]}, "run_times": {"this_property": ["r²SCAN+SOC single point with band energies, 7 runs (12 atoms, 48 k-points): from 12 s (bands at 9 k-points) to 76 s (bands at 45 k-points) on 16 vCPUs, summing to 5.2 min.", "Gaussian-process model of a hybrid's correction to the bands, 4 runs: 2 to 3 s each on 4 vCPUs (AMD EPYC), summing to 10 s.", "HSE06+SOC single point with band energies, 4 runs (12 atoms, 16 k-points, light settings): from 3.2 min (bands at 12 k-points) to 7.6 min (bands at 9 k-points) on 16 vCPUs, summing to 24 min.", "r²SCAN+SOC single point with band energies, 4 runs (12 atoms, 48 k-points): from 1.7 min to 2.0 min (both of those: bands at 78 k-points) on 16 vCPUs (Intel Xeon), summing to 7.5 min.", "BoltzTraP2, band interpolation and Boltzmann transport, 3 runs (12 atoms, 28 bands): from 32 s (541 irreducible k-points) to 39 s (352 irreducible k-points) on 4 vCPUs, summing to 1.8 min.", "BoltzTraP2, band interpolation and search for valleys (12 atoms, 28 bands, 236 irreducible k-points): 3 s on 4 vCPUs (Intel Xeon).", "Together these used 10 vCPU-hours."]}}